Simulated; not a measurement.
{"formula": "KLi2CeCl6", "space_group": "R3", "property": "effective masses", "method": {"name": "r²SCAN+U without spin–orbit coupling or phonons, as the bare bands' conductivity masses, averaged over each edge's carriers at 300 K", "program": "The DFT code and BoltzTraP2 26.3.1"}, "notes": ["A carrier's mass is the harmonic mean over directions.", "The distance to the next band is the least at one k-point, among the states within 0.1 eV of the edge.", "A density-of-states mass is that of one band with both spins which would hold as many carriers.", "The moments are held in their order, which a real crystal may have lost at 300 K. Another order, even of nearly the same energy, can halve or double a heavy mass.", "Values are capped at 50 mₑ. A heavier mass is only rough, and the interpolation's noise can make it far too light.", "These masses can depend strongly on the U, and with the same U two codes differed by a quarter in one of our tests. Real carriers in such a crystal may hop as small polarons, which are left out.", "Coordinates of k are in the reciprocal axes of the conventional cell.", "The remaining notes are on the crystal's structure and ground state.", "In our tests on UO₂, CeO₂ and CeF₃, the gap in r²SCAN+U was about 1 to 3 eV too narrow (against the measured gaps in Chen and Kaltsoyannis, J. Phys. Chem. C 126, 11426, 2022; Lukens et al., Chemical Science, 2023; and Itoh et al., Journal of Luminescence, 2009).", "r²SCAN+U can choose the wrong magnetic order, or give one to a crystal that really has none."], "caution": "Some of these results are doubtful; see the notes after them.", "values": {"electron_mass_mₑ": "over 50", "electron_masses_by_direction_mₑ": {"in the ab plane": "over 50", "along c": "over 50"}, "electron_density_of_states_mass_mₑ": 41, "effective_density_of_conduction_states_at_300_K_per_cm3": 6.6e+21, "conduction_bottom_at": "near k = (0.48, −0.33, 0.36)", "distance_to_the_next_conduction_band_of_its_spin_eV": 0.0, "distance_to_the_conduction_bottom_of_the_other_spin_eV": 0.84, "hole_mass_mₑ": "over 50", "hole_masses_by_direction_mₑ": {"in the ab plane": "over 50", "along c": "over 50"}, "hole_density_of_states_mass_mₑ": 27, "effective_density_of_valence_states_at_300_K_per_cm3": 3.5e+21, "valence_top_at": "zone-boundary point k = (0.5, 0, 0.5)", "distance_to_the_next_valence_band_of_its_spin_eV": 1.87, "distance_to_the_valence_top_of_the_other_spin_eV": 1.87}, "structure": {"cell": {"a": 6.928, "c": 18.214}, "sites": [["K", "3a", 0, 0, 0], ["Li", "3a", 0, 0, 0.2198], ["Li", "3a", 0, 0, 0.725], ["Ce", "3a", 0, 0, 0.5201], ["Cl", "9b", 0.0005, 0.3726, 0.4623], ["Cl", "9b", 0.0935, 0.7522, 0.2917]], "relaxed_in": "r²SCAN+U (U = 1 eV on Ce)", "starting_structure": "a calculated one from the Alexandria database"}, "ground_state": {"method": "r²SCAN+U", "program": "dft", "energy_above_hull_meV_per_atom": 53, "magnetic_order": "ferromagnetic", "kind_of_order_is_decided_in_this_method": false}, "notes_on_the_results": {"notes": ["Electrons, whose edge lies at a point near k = (0.48, −0.33, 0.36): 470 mₑ in the ab plane and 1200 along c, with a harmonic mean of 590. Their density-of-states mass, that of one band with both spins which would hold as many carriers as all their valleys do, is 41.2 mₑ. At the edge's own wavevector, the next band of its spin lies 0.02 eV higher. Among the states within 0.1 eV of the edge, that vertical distance falls to zero. The other spin's edge lies about 0.84 eV higher.", "The valence band comes within 0.02 eV of its top at a point near k = (0.48, −0.33, 0.36) too.", "Holes, whose edge lies at the zone-boundary point k = (0.5, 0, 0.5): 1600 mₑ in the ab plane and over 100000 along c, with a harmonic mean of 2400. Their band comes within 0.02 eV of that edge at a point near k = (0.48, −0.33, 0.36), where the gap counts as direct. Their density-of-states mass, that of one band with both spins which would hold as many carriers as all their valleys do, is 27.1 mₑ. At the edge's own wavevector, the next band of its spin lies 1.90 eV lower. Among the states within 0.1 eV of the edge, that vertical distance falls to about 1.87 eV. The other spin's edge lies about 1.87 eV lower.", "The gap of these bands, 2.14 eV, is well under HSE06's, 4.85, so their edges may be other states than the real ones, or have other shapes.", "The conduction band may be cerium's 4f, which r²SCAN misplaces.", "The remaining notes are on the crystal's structure and ground state.", "The magnetic order is undecided, since the lowest states are too close to rank with confidence."], "on_the_method": {"known_error": "We have no test on magnets or on bands as narrow as its electrons' and holes', whose masses depend strongly on the functional and the U, and whose real carriers often hop as small polarons."}}, "run_times": {"this_property": ["r²SCAN+U single point with band energies, 5 runs (10 atoms, 196 k-points, spin-polarised): from 47 s (bands at 2 k-points) to 99 s (bands at 320 k-points) on 16 vCPUs (Intel Xeon), summing to 5.7 min.", "BoltzTraP2, band interpolation and Boltzmann transport (10 atoms, 4 bands, 40 irreducible k-points): 5 s on 4 vCPUs (AMD EPYC).", "Together these used 91 vCPU-minutes."]}}